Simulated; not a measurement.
{"formula": "TlInTe2", "space_group": "I4/mcm", "property": "the elastic constants, and the bulk, shear and Young's moduli, in a hybrid", "method": {"name": "small strains in a hybrid, starting from the crystal as relaxed in B3LYP", "program": "dft", "run_in": "B3LYP", "in_general": "The crystal is strained slightly along each independent direction, in the hybrid that relaxed it and its own magnetic order. Each cell's atoms are relaxed on a coarse k-mesh, and r²SCAN's change of stress on a fine one corrects for that, except in a magnetic or correlated insulator, or where a strain nearly closes r²SCAN's gap. The moduli are Hill's means at 0 K. The DFT code relaxes the crystal and each strained cell's atoms, and gives the stresses. Our own scripts combine them and fit the constants."}, "structure": {"cell": {"a": 9.016, "c": 7.476}, "sites": [["Tl", "4a", 0, 0, 0.25], ["In", "4b", 0, 0.5, 0.25], ["Te", "8h", 0.1694, 0.6694, 0]], "relaxed_in": "B3LYP", "starting_structure": "a measured one from the Crystallography Open Database"}, "values": {"bulk_modulus_in_GPa": null, "shear_modulus_in_GPa": null, "Young's_modulus_in_GPa": null}, "notes_on_the_results": {"notes": ["There are no elastic constants in B3LYP. The strained cells are first relaxed in r²SCAN, from B3LYP's structure. There a strain of about 1% moves atoms by up to 0.43 Å, too far for the stresses to be taken as linear in it, and one cell gains 3 meV per atom by that. So in that functional, and at that lattice, the crystal is very soft along that motion, or unstable. Atoms of the site Tl move furthest, one of them roughly along b, under the strain ε₂ = +1%, ε₅ = −1.5% (x along a and y in the plane of a and b)."]}, "run_times": {"this_calculation": ["r²SCAN relaxation in a fixed cell for the elastic constants, 3 runs (8 atoms, 4×4×4 k-mesh): from 37 s (3 steps) to 72 s (5 steps) on 4 vCPUs (Intel Xeon), summing to 2.8 min.", "r²SCAN relaxation in a fixed cell for the elastic constants, 2 runs (8 atoms, 4×4×4 k-mesh, 12 steps): 50 to 57 s each on 16 vCPUs (AMD EPYC).", "Together these used 40 vCPU-minutes."]}}